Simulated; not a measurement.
{"series": "Au adatoms on metals' hcp (10-10) faces", "what_changes": "the substrate's metal", "about": "These values are gathered from the members' own records, and the series may have further members that aren't given here. A pair of members is compared in the methods that have both. The methods disagree on it if two put it in opposite orders, each by more than any stated margin, and it's otherwise too close to tell if one is within that margin. Signs are counted likewise. A percentage is null where the mean size is within the margin. Agreement between methods doesn't show that they're right.", "quantities": [{"quantity": "barrier for hopping, in the easiest direction, in eV", "methods_and_checks": ["Plane-wave PAW in the DFT code. Sites and paths were searched on a learned potential that was corrected to each member's first method, and were converged in every semilocal one, while any hybrid's values are single points. A barrier for hopping is the highest saddle on the lowest route that was found from the adatom's lowest site to a copy of it, less that site's energy. On flat faces, mostly of metals, r²SCAN+rVV10's barriers have a median error of 26% against 87 measurements, which misses our mark of 20%."], "members": [{"member": "Co(10-10)", "RPBE": 0.095, "r²SCAN+rVV10": 0.047}, {"member": "Ru(10-10)", "note": "Its own record lists a doubt.", "PBEsol": 0.243, "r²SCAN+rVV10": 0.219, "RPBE": 0.184}], "agreement": {"margin": 0.02, "r²SCAN+rVV10 against RPBE": {"on_each_member's_sign": {"agree": 2, "disagree": 0}, "on_each_pair's_order": {"agree": 1, "disagree": 0}, "mean_difference": -0.0065, "mean_absolute_difference_as_percent_of_the_mean_size": 29.7, "mean_absolute_difference_in_changes_between_members_as_percent_of_their_mean_size": 93.3}}}, {"quantity": "barrier for hopping, in any other direction, in eV", "methods_and_checks": ["Plane-wave PAW in the DFT code. Sites and paths were searched on a learned potential that was corrected to each member's first method, and were converged in every semilocal one, while any hybrid's values are single points. A barrier for hopping is the highest saddle on the lowest route that was found from the adatom's lowest site to a copy of it, less that site's energy. On flat faces, mostly of metals, r²SCAN+rVV10's barriers have a median error of 26% against 87 measurements, which misses our mark of 20%."], "members": [{"member": "Co(10-10)", "RPBE": 0.535, "r²SCAN+rVV10": 0.673}, {"member": "Ru(10-10)", "note": "Its own record lists a doubt.", "PBEsol": 0.673, "r²SCAN+rVV10": 0.662, "RPBE": 0.407}], "agreement": {"margin": 0.02, "r²SCAN+rVV10 against RPBE": {"on_each_member's_sign": {"agree": 2, "disagree": 0}, "on_each_pair's_order": {"agree": 0, "disagree": 0, "too_close_to_tell": 1}, "mean_difference": 0.197, "mean_absolute_difference_as_percent_of_the_mean_size": 41.7, "mean_absolute_difference_in_changes_between_members_as_percent_of_their_mean_size": 91.4}}}, {"quantity": "adsorption energy, in eV", "methods_and_checks": ["Plane-wave PAW in the DFT code. Sites and paths were searched on a learned potential that was corrected to each member's first method, and were converged in every semilocal one, while any hybrid's values are single points. An adsorption energy is from the clean slab and the free atom, and is negative where the atom binds. Against 26 measured adsorption energies of metal atoms, nearly all on metals, r²SCAN+rVV10's median error is 26% (0.53 eV; always guessing the measured median gives 15%), and it binds too strongly in 21. That misses our mark of 10%."], "members": [{"member": "Co(10-10)", "RPBE": -2.858, "r²SCAN+rVV10": -3.901}, {"member": "Ru(10-10)", "note": "Its own record lists a doubt.", "PBEsol": -3.989, "r²SCAN+rVV10": -4.054, "RPBE": -2.917}], "agreement": {"margin": 0.02, "all methods": {"on_each_member's_sign": {"agree": 2, "disagree": 0}, "on_each_pair's_order": {"agree": 1, "disagree": 0}}, "r²SCAN+rVV10 against RPBE": {"on_each_member's_sign": {"agree": 2, "disagree": 0}, "on_each_pair's_order": {"agree": 1, "disagree": 0}, "mean_difference": -1.09, "mean_absolute_difference_as_percent_of_the_mean_size": 37.7, "mean_absolute_difference_in_changes_between_members_as_percent_of_their_mean_size": 159.3}}}]}